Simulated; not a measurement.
{"formula": "RbCdNiCl6", "space_group": "C2", "property": "electric field gradients and quadrupole couplings", "method": {"name": "r²SCAN+U+rVV10 (U = 2.4 eV on Ni)", "program": "our DFT code", "known_error": "In our tests on 74 crystals, none a known magnet or with a U, 83 quadrupole couplings lay typically 10% from the measured ones, but small ones can be far off, and in four salts with nearly degenerate d orbitals Fe's Mössbauer splittings were mostly 1.6 to 3 times too large."}, "notes": ["The gradients are for atoms at rest. Vzz is the tensor's principal value of largest size. A coupling is the size of eQVzz/h, for the isotope's tabulated quadrupole moment Q (Stone, IAEA, INDC(NDS)-0833, 2021). A site's number counts its element's sites in the structure's order.", "The gradient at Ni is less sure than the known error says. In our repeats of gradients over 0.3 × 10²¹ V/m² that passed our other checks, our DFT code's and VASP's sizes differed by over a quarter at 17 of 48 sites of Ni and 12 of 44 of Ir, against 4% of all others.", "The gradients are those of the magnetic state, whose order, uneven filling of the orbitals or slight distortion can give a site a gradient or an asymmetry that the structure's symmetry forbids. Where it makes a site's atoms differ, the largest is given. An NQR line leaves out the hyperfine field of that order, which would split it.", "The remaining notes are on the crystal's structure and ground state.", "In our tests on five chlorides and bromides, the gap in r²SCAN with a U was up to 1.5 eV too narrow.", "r²SCAN+U+rVV10 can choose the wrong magnetic order, or give one to a crystal that really has none."], "caution": "Some of these results are doubtful; see the notes after them.", "values": {"sites": {"Rb": {"Vzz_1e21_V_per_m2": -3.33, "asymmetry": 0.01, "isotope": "87Rb", "quadrupole_coupling_size_MHz": 10.8, "highest_NQR_line_MHz": 5.38}, "Cd": {"Vzz_1e21_V_per_m2": -5.0, "asymmetry": 0.92}, "Ni": {"Vzz_1e21_V_per_m2": -1.71, "asymmetry": 0.11, "isotope": "61Ni", "quadrupole_coupling_size_MHz": 6.71, "highest_NQR_line_MHz": 3.36}, "Cl1": {"Vzz_1e21_V_per_m2": 20.6, "asymmetry": 0.42, "Vzz_axis": "towards a neighbouring Ni", "isotope": "35Cl", "quadrupole_coupling_size_MHz": 40.7, "highest_NQR_line_MHz": 20.9}, "Cl2": {"Vzz_1e21_V_per_m2": 19.3, "asymmetry": 0.55, "Vzz_axis": "towards a neighbouring Ni", "isotope": "35Cl", "quadrupole_coupling_size_MHz": 38.2, "highest_NQR_line_MHz": 20.1}, "Cl3": {"Vzz_1e21_V_per_m2": -9.01, "asymmetry": 0.43, "Vzz_axis": "at 88° to its shortest bond (to Ni)", "isotope": "35Cl", "quadrupole_coupling_size_MHz": 17.8, "highest_NQR_line_MHz": 9.17}}}, "structure": {"cell": {"a": 6.699, "b": 10.595, "c": 7.204, "beta": 93.59}, "sites": [["Rb", "2a", 0, 0, 0], ["Cd", "2b", 0, 0.6788, 0.5], ["Ni", "2b", 0, 0.3254, 0.5], ["Cl", "4c", 0.1425, 0.4767, 0.6821], ["Cl", "4c", 0.1655, 0.1806, 0.6809], ["Cl", "4c", 0.2195, 0.8161, 0.715]], "relaxed_in": "r²SCAN+U+rVV10 (U = 2.4 eV on Ni)", "starting_structure": "a calculated one from the Alexandria database"}, "ground_state": {"method": "r²SCAN+U+rVV10", "program": "our DFT code", "energy_above_hull_meV_per_atom": 120, "magnetic_order": "antiferromagnetic", "kind_of_order_is_decided_in_this_method": false}, "notes_on_the_results": {"notes": ["By Löwdin's projections, Cl1's p orbital along the axis of Vzz holds 1.62 electrons, and the two across it 1.95 each on average; Cl2's p orbital along the axis of Vzz holds 1.63 electrons, and the two across it 1.94 each on average; Cl3's p orbital along the axis of Vzz holds 1.97 electrons, and the two across it 1.84 each on average. These counts move charge from anions to cations, so they compare only between sites with like neighbours, and to about 0.03 electron. In our tests such counts followed large changes of a gradient, but not always those of about 10%.", "Where the asymmetry is near 1, Vzz's sign and axis say little.", "The remaining notes are on the crystal's structure and ground state.", "The magnetic order is undecided, since the lowest states are too close to rank with confidence.", "The gap depends on the order: in r²SCAN+U+rVV10 and on the same k-points, another state, with a net moment of 1.0 μB per formula unit, has a gap that is 0.05 eV narrower.", "The electrons with a U may settle in several states, and this is the lowest that a search found in this cell."]}, "run_times": {"this_property": ["Our DFT code, r²SCAN+U+rVV10 single point with electric field gradients (18 atoms, 96 k-points, spin-polarised): 97 s on 16 vCPUs (Intel Xeon).", "Our DFT code, r²SCAN+U+rVV10 single point (18 atoms, 96 k-points, spin-polarised): 1.7 min on 16 vCPUs (Intel Xeon).", "Together these used 53 vCPU-minutes."]}}